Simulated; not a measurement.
{"formula": "BaFeRuO6", "space_group": "P312", "property": "band gap", "method": {"name": "HSE06, without phonons or spin–orbit coupling", "program": "dft", "known_error": "In our tests on 44 magnetic insulators of 3d metals, HSE06 missed the measured gap, mostly an edge of absorption, by 0.7 eV on average, and was usually too wide."}, "notes": ["Those differ slightly, which adds to the error of any difference between the runs, and can by itself fail a check.", "Whether the gap is direct is judged in the zone of the magnetic cell, which is twice as large as the crystal's primitive cell and folds its bands.", "An atomic sphere holds only a third to three quarters of a 4d or 5d ion's spin.", "The remaining notes are on the crystal's structure and ground state.", "r²SCAN+U can choose the wrong magnetic order, or give one to a crystal that really has none."], "caution": "Some of these results are doubtful; see the notes after them.", "values": {"band_gap_eV": 0.86, "gap_type": "indirect, but nearly direct", "least_direct_gap_eV": 0.88, "sizes_of_the_largest_moments_within_atomic_spheres_μB": {"Fe": 3.95, "Ru": 0.52}}, "structure": {"cell": {"a": 5.241, "c": 5.524}, "sites": [["Ba", "1a", 0, 0, 0], ["Fe", "1d", "1/3", "2/3", 0.5], ["Ru", "1f", "2/3", "1/3", 0.5], ["O", "6l", 0.4208, 0.0145, 0.7011]], "relaxed_in": "r²SCAN+U (U = 2.5 eV on Fe)", "starting_structure": "a calculated one from the Alexandria database"}, "ground_state": {"method": "r²SCAN+U", "program": "dft", "energy_above_hull_meV_per_atom": 96, "band_gap_eV": 0.0, "magnetic_order": "antiferromagnetic", "kind_of_order_is_decided_in_this_method": false}, "notes_on_the_results": {"notes": ["HSE06 can hold up moments and open a false gap in a compound of a 4d or 5d metal that is really a metal, as many ruthenates and molybdates are.", "The structure was relaxed as a metal's, since r²SCAN+U leaves it no gap.", "The remaining notes are on the crystal's structure and ground state.", "Another structure of this formula, one from Alexandria in space group P312 too, with much the same sites but 3% smaller in volume, lies 23 meV per atom below the crystal.", "The magnetic order is undecided, since the lowest states are too close to rank with confidence.", "The Ru ions lie on a symmetry axis and, by a rough count from the net moment, may have their d level partly filled, and no run started from a Jahn–Teller distortion that alternates from ion to ion. So r²SCAN+U could have missed a gap that needs such a distortion, or an order of the orbitals or charges.", "The crystal comes out as a metal with its U, which suits insulators: a U favours moments, and an order of charges or orbitals that would open a gap can be missed.", "The ground state leaves out spin–orbit coupling, which is strong on Ru, and can change or remove the moments, and with them the order and any gap."]}, "run_times": {"this_property": ["HSE06 single point with band energies, 2 runs (18 atoms, 75 k-points, spin-polarised): 2.2 min (bands at 5 k-points) and 3.6 min (bands at 20 k-points) on 16 vCPUs (AMD EPYC).", "PBEsol+U single point, 8 runs (18 atoms, 12 k-points, spin-polarised): 10 to 27 s each on 4 vCPUs (AMD EPYC), summing to 2.0 min.", "PBEsol+U search for the lowest filling of the orbitals (18 atoms, 12 k-points, spin-polarised, light settings): 1.9 min on 4 vCPUs (AMD EPYC).", "HSE06 single point with band energies (18 atoms, 75 k-points, bands at 5 k-points, spin-polarised): 6.6 min on 32 vCPUs (AMD EPYC).", "Together these used 5.3 vCPU-hours."]}}